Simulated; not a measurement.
{"formula": "Y2NiMnO6", "space_group": "P2_1/c", "property": "a calculation that gave no result", "of": {"calculation": "magnetocrystalline anisotropy", "settings": {"functional": "r2SCAN", "self-consistent": false}}, "method": {"name": "magnetocrystalline anisotropy, for the crystal as relaxed in r²SCAN+U (U = 2.4 eV on Ni and 1.7 eV on Mn)", "program": "dft"}, "notes": ["The remaining notes are on the crystal's structure and ground state.", "In our tests on oxides, the gap in r²SCAN with a U missed measured ones by 0.5 eV on average, and was about as often too wide as too narrow.", "r²SCAN+U can choose the wrong magnetic order, or give one to a crystal that really has none."], "structure": {"cell": {"a": 5.225, "b": 5.542, "c": 9.105, "beta": 124.6}, "sites": [["Y", "4e", 0.2303, 0.0707, 0.7489], ["Ni", "2a", 0, 0, 0], ["Mn", "2d", 0.5, 0, 0.5], ["O", "4e", 0.1515, 0.1874, 0.4488], ["O", "4e", 0.2614, 0.7084, 0.444], ["O", "4e", 0.3637, 0.0351, 0.2582]], "relaxed_in": "r²SCAN+U (U = 2.4 eV on Ni and 1.7 eV on Mn)", "starting_structure": "a calculated one from the Materials Project"}, "ground_state": {"method": "r²SCAN+U", "program": "dft", "energy_above_hull_meV_per_atom": 0, "magnetic_order": "ferromagnetic"}, "notes_on_the_results": {"notes": ["The anisotropy is not settled, since the spins' response to spin–orbit coupling comes out unstable. An unstable response may be the method's fault, or the calculated collinear order may be no minimum."]}, "run_times": {"this_calculation": ["r²SCAN single point with force-theorem magnetic anisotropy, stopped by an error, 3 runs (20 atoms, 54 k-points, spin-polarised): 21 to 64 s each on 16 vCPUs, summing to 1.9 min."]}}